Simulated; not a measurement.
{"formula": "LiFe6Ge4", "space_group": "R-3m", "property": "surface energy and work function", "of": {"face": "(0 1 -1 2)", "terminations": ["Li, with Fe at 0.80 Å beneath it as cut", "Fe, with Ge at 0.21 Å beneath it as cut"]}, "method": {"name": "r²SCAN on a slab", "program": "dft", "known_error": "In our r²SCAN tests on four faces of Fe and Ni, work functions were 0.25 to 1.0 eV too low, and Fe's mean surface energy matched measurement; other magnets' are untested."}, "notes": ["The slab was started in the crystal's magnetic order, and no other was tried at the face.", "The surface stress is rough: in our test on one face of a metal, it went from 0.8 to 1.9 N/m with the mesh and the thickness.", "The moments are sizes, for each element's outermost atoms, however deep those lie. Each is within a sphere whose radius is about 0.4 of its atom's shortest bond, so a change in that bond at the face changes the value by that alone.", "The slab's two sides differ, so its energy and stress are their means, and any pair of numbers is in the order of the terminations.", "The slab is bare and stoichiometric. A learned potential (PET-OMat) chose its cut and starting positions, from which r²SCAN relaxed it, with its middle held. A reconstruction may have been missed, and no other thickness was tried.", "The remaining notes are on the crystal's structure and ground state.", "r²SCAN can give a metal moments that are too large, or that the real one lacks, and can choose the wrong order."], "values": {"mean_surface_energy_J_per_m2": 1.36, "work_function_eV": [3.8, 4.58], "mean_tensile_surface_stress_averaged_over_directions_N_per_m": 1.6, "outer_atoms_move_out_from_slab_middle_A": [{"Li": -0.12}, {"Fe": -0.1}], "moment_within_spheres_of_topmost_atoms_μB": [{"Fe": 2.82}, {"Fe": 2.85}], "their_moment_within_spheres_in_the_crystal_μB": [{"Fe": 2.58}, {"Fe": 2.58}]}, "structure": {"cell": {"a": 5.043, "c": 19.687}, "sites": [["Li", "3a", 0, 0, 0], ["Fe", "18h", 0.1698, 0.8302, 0.2298], ["Ge", "6c", 0, 0, 0.1269], ["Ge", "6c", 0, 0, 0.3328]], "relaxed_in": "r²SCAN", "starting_structure": "a measured one from the Crystallography Open Database", "slab": {"atoms": 66, "thickness_A": 12.0, "surface_cell": {"a": 5.04, "b": 14.36, "gamma": 90.0}}}, "ground_state": {"method": "r²SCAN", "program": "dft", "energy_above_hull_meV_per_atom": 0, "magnetic_order": "antiferromagnetic"}, "notes_on_the_results": {"notes": ["The cut breaks 16.6 Fe–Fe (2.47 to 2.87 Å), 16.6 Fe–Ge (2.50 to 2.56 Å) and 11.0 Li–Ge (2.50 to 2.91 Å) bonds per nm², for the two new faces together.", "Another cut of this face gives 1.34 J/m²."]}, "run_times": {"this_property": ["The learned potential PET-OMat, first guess at the structure, which DFT may not use (22 atoms): 8 s on 4 vCPUs (Intel Xeon).", "The learned potential PET-OMat, screening and relaxations of candidate slabs, 3 runs (at most 96 atoms): from 43 s (1 face) to 3.1 min (7 faces) on 16 vCPUs, summing to 5.4 min.", "r²SCAN relaxation in a fixed cell, 4 runs (spin-polarised, cell with vacuum): from 33 s (22 atoms, 64 k-points, 5 steps) to 4.8 min (66 atoms, 24 k-points, 5 steps) on 16 vCPUs, summing to 12 min.", "r²SCAN single point, 4 runs (spin-polarised, cell with vacuum): from 28 s (22 atoms, 121 k-points) to 3.6 min (66 atoms, 44 k-points) on 16 vCPUs, summing to 10 min.", "r²SCAN single point (22 atoms, 605 k-points, spin-polarised): 2.0 min on 4 vCPUs (AMD EPYC 9R45).", "r²SCAN single point, 3 runs (spin-polarised): from 8 s (66 atoms, 55 k-points, cell with vacuum) to 9 s (22 atoms, 880 k-points) on one H100 GPU, summing to 24 s.", "r²SCAN relaxation in a fixed cell (66 atoms, 24 k-points, spin-polarised, cell with vacuum, 5 steps): 8 s on one H100 GPU.", "Together these used 7.6 vCPU-hours and 33 s of an H100.", "These runs were for 5 cuts of its faces together."]}}